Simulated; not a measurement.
{"formula": "Cu2GaBS4", "space_group": "I-4", "property": "orbital make-up of the electronic states", "method": {"name": "r²SCAN, with Löwdin's projections of the states", "program": "our DFT code", "known_error": "In our tests on 61 crystals, our DFT code and VASP agreed within 0.05 eV on a centre and 1 point on a share nine times in ten, but another choice of orbitals often changes a share by 10 to 60% of itself, and typically moves a centre by 0.1 eV, or by 0.3 for an early metal's d and 0.7 for a metal's p."}, "notes": ["Our DFT code projects the states on free atoms' orbitals, made orthogonal by Löwdin's method, and our own script averages over energy, so counts and shares are approximate.", "A shell's centre is the mean energy of the middle 80% of its filled states, over all its element's atoms, and its marks are the means around their 10% and 90% points. Its count includes its share of the bonds, so a formally empty shell has one too.", "The shares of the highest filled and the lowest empty state are means over any states that are degenerate with them. Those within 0.3 eV can differ, since a flatter band nearby can outweigh that state.", "The rest of the states lies in shells that aren't named, such as most elements' outer s, or in no orbital, as between the atoms. At the lowest empty state it is so large that the named shells are a poor description. Most metals' empty p shells aren't projected on, so their neighbours' counts and shares take in part of that weight.", "The remaining notes are on the crystal's structure and ground state.", "r²SCAN puts Cu's and Ag's filled d levels too high, so such a compound's gap is typically 0.6 to 1.1 eV too narrow, and can close."], "structure": {"cell": {"a": 5.138, "c": 9.849}, "sites": [["Cu", "2a", 0, 0, 0], ["Cu", "2c", 0, 0.5, 0.25], ["Ga", "2b", 0, 0, 0.5], ["B", "2d", 0, 0.5, 0.75], ["S", "8g", 0.2184, 0.2778, 0.8627]], "relaxed_in": "r²SCAN", "starting_structure": "a calculated one from the Open Quantum Materials Database"}, "values": {"filled_shells": {"Cu 3d": {"electrons_per_atom": 9.8, "centre_eV": -1.9, "lower_mark_eV": -3.9, "upper_mark_eV": -0.7}, "Ga 4s": {"electrons_per_atom": 1.0, "centre_eV": -8.67, "lower_mark_eV": -15.0, "upper_mark_eV": -3.9}, "Ga 4p": {"electrons_per_atom": 1.7, "centre_eV": null, "lower_mark_eV": null, "upper_mark_eV": -2.2}, "B 2p": {"electrons_per_atom": 2.3, "centre_eV": null, "lower_mark_eV": null, "upper_mark_eV": -3.2}, "S 3p": {"electrons_per_atom": 4.6, "centre_eV": -4.51, "lower_mark_eV": -7.6, "upper_mark_eV": -1.1}}, "shares_within_0.3_eV_of_the_valence_band_top_percent": {"Cu 3d": 51, "S 3p": 43, "Ga 4p": 1, "B 2p": 1, "the rest": 4}, "shares_within_0.3_eV_of_the_conduction_band_bottom_percent": {"Ga 4s": 23, "S 3p": 22, "B 2p": 11, "Ga 4p": 10, "Cu 3d": 3, "the rest": 30}, "shares_of_the_highest_filled_state_percent": {"S 3p": 49, "Cu 3d": 48, "the rest": 3}, "shares_of_the_lowest_empty_state_percent": {"Ga 4s": 27, "S 3p": 13, "Cu 3d": 1, "the rest": 59}}, "ground_state": {"method": "r²SCAN", "program": "our DFT code", "energy_above_hull_meV_per_atom": 9, "magnetic_order": "none"}, "notes_on_the_results": {"notes": ["Part of Ga 4p lies far down, among the s bands, which pull its lower mark down to −14.9 eV, and can pull its centre too, which comes out at −7.14 eV, so neither is given as a value.", "Part of B 2p lies far down, among the s bands, which pull its lower mark down to −14.3 eV, and can pull its centre too, which comes out at −7.87 eV, so neither is given as a value.", "Energies are from the valence-band top, and states are counted down to −12 eV, or −17 for Ga 4s, Ga 4p, B 2p and S 3p. A shell may have gaps between its marks, so its centre is a mean and needn't be a level. Weight in a distant band can pull a mark far out, and the centre too."]}, "run_times": {"this_property": ["Our DFT code, r²SCAN single point with density of states (8 atoms, 6×6×6 k-mesh, 12×12×12 k-mesh for the density of states): 17 s on 16 vCPUs (AMD EPYC)."]}}